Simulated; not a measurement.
{"formula": "ZrO2", "space_group": "P4_2/nmc", "property": "band gap's change with temperature", "method": {"name": "the non-adiabatic theory of Allen, Heine and Cardona, with r²SCAN's electrons and harmonic phonons from displaced atoms in a supercell", "program": "VASP 6.6.1, with our DFT code for the Born charges and the electronic permittivity; UPET 0.3.1 for the learned potentials; phonopy 4.13.0 to test the phonons; and our own scripts for the force constants, the longest polar waves and Fröhlich's estimate", "known_error": "In our tests on tetrahedral group IV, III–V and II–VI semiconductors, 12 slopes near 300 K were typically 12% off measurement, mostly too gentle, and 15 zero-point shifts 40% off (most against the values in Miglio et al., arXiv:2011.12765), mostly too large in size, but other crystals may err far more: in LiH the method missed nearly all of the gap's measured fall from 0 to 300 K."}, "notes": ["The phonons were calculated in one supercell, of 48 atoms and with one wave vector for its electrons, and interpolated to a mesh of 26×26×14, with a correction for longer polar waves.", "A broadening of the levels by 20 meV leaves the polar phonons' part of the slope unsure by about 20%, and usually too steep.", "Each shift, and each change of the cell, is from the static crystal, whose atoms are at rest. A band edge's shift is positive upward in energy. The edges' wave vectors are the ground state's, and a real or warm crystal may order its valleys otherwise. Excitons, spin–orbit coupling and the phonons' anharmonicity are left out.", "Fröhlich's binding, αħω, is what the field of the polar phonons alone would give a carrier at its band edge, and is only for comparison. Its mass is the square of the mean of √m over directions and over the edge's bands, a polar phonon's energy from the edge.", "A band edge's k is in the reciprocal vectors of the cell that is given.", "The remaining notes are on the crystal's structure and ground state.", "The gap in r²SCAN is typically 20 to 30% too narrow, by our tests."], "caution": "Some of these results are doubtful; see the notes after them.", "values": {"slope_at_300_K_meV_per_K": null, "zero_point_shift_meV": null, "shift_at_300_K_meV": null}, "structure": {"origin_choice": 2, "cell": {"a": 3.601, "c": 5.228}, "sites": [["Zr", "2a", 0.75, 0.25, 0.75], ["O", "4d", 0.25, 0.25, 0.0532]], "relaxed_in": "r²SCAN", "starting_structure": "a calculated one from the Materials Project"}, "ground_state": {"method": "r²SCAN", "program": "our DFT code", "energy_above_hull_meV_per_atom": 27, "band_gap_eV": 4.6, "magnetic_order": "none"}, "notes_on_the_results": {"notes": ["No value is given.", "In r²SCAN a phonon branch is imaginary or nearly so between the wave vectors that were calculated.", "Either the crystal is close to a distortion or the interpolation fails, and harmonic averages can't be trusted.", "The run's numbers follow all the same, and may be far off.", "At a fixed lattice, zero-point motion moves the valence edge (at a point near k = (0.23, 0.23, 0)) by +283 meV and the conduction edge (at Γ) by −163, and so the gap by −446.", "At 300 K these are +389, −151 and −540 meV.", "For comparison, the long-range field of polar phonons alone would bind a hole by 252 meV (α = 3.7, with ⟨√m⟩² = 2.1 electron masses), and an electron by 168 meV (α = 2.4, with ⟨√m⟩² = 0.93 electron masses).", "That is Fröhlich's αħω, with ε∞ = 5.1, ε₀ = 50.5 and a mean polar phonon of 69 meV.", "The phonons' mean energy is 46 meV.", "The atoms' root mean square displacements along one axis at 0 and 300 K are, in pm: O 5.5 and 9.1; Zr 3.5 and 8.1.", "The crystal distorts, or has imaginary modes at rest or under a slight strain, in the learned potential PET-OMAD, which relaxes the structure in place of DFT.", "The thermal expansion is left out, since in the learned potential PET-MAD, which relaxes the structure in place of DFT, the crystal's phonons, averaged over its pulls and pushes, have an imaginary mode of 50i cm⁻¹.", "It may be unstable, or turn so under a slight strain, but a potential can also invent such a mode.", "Without the expansion there are no totals.", "At a fixed lattice, the gap changes by −0.581 meV/K near 300 K.", "None of these shifts is settled.", "Halving that mesh moves the shifts at 0 and 300 K by 15 and 5 meV, and the slope by 0.01 meV/K.", "Another valley lies close to the valence edge, and may shift differently.", "Some phonons come out imaginary or next to zero from the interpolation, and the imaginary ones are left out.", "In VASP's runs for the vibrations, the gap between the wave vectors of the ground state's edges is 4.59 eV before any shift.", "The remaining notes are on the crystal's structure and ground state.", "The crystal lies 27 meV per atom above another structure of this formula, a measured one (COD 2300296) in space group P2_1/c."]}, "run_times": {"this_property": ["Our DFT code, r²SCAN single point (6 atoms, 150 k-points): 2 s on 4 vCPUs (AMD EPYC).", "Our DFT code, r²SCAN DFPT permittivity and Born charges with their ground state (6 atoms, 150 k-points, 600-point k-mesh for the field's response in a reduced basis): 32 s on 4 vCPUs (AMD EPYC).", "The learned potential PET-OMAD, relaxation, and quasi-harmonic phonons in supercells (6-atom unit cell): 71 s on 4 vCPUs (Intel Xeon).", "The learned potential PET-MAD, relaxation, and quasi-harmonic phonons in supercells (6-atom unit cell): 2.1 min on 4 vCPUs (AMD EPYC).", "Our DFT code, r²SCAN single point with band energies, 3 runs (6 atoms, 150 k-points, bands at 18 k-points): 6 to 7 s each on 4 vCPUs (Intel Xeon), summing to 19 s."]}}